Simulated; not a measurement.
{"formula": "AgFe2Mo3O12", "space_group": "P-1", "property": "band gap", "method": {"name": "HSE06, without phonons or spin–orbit coupling", "program": "dft", "known_error": "In our tests on 44 magnetic insulators of 3d metals, HSE06 missed the measured gap, mostly an edge of absorption, by 0.7 eV on average, and was usually too wide."}, "notes": ["Those differ slightly, which adds to the error of any difference between the runs, and can by itself fail a check.", "Whether the gap is direct is judged in the zone of the magnetic cell, which is twice as large as the crystal's primitive cell and folds its bands.", "The remaining notes are on the crystal's structure and ground state.", "r²SCAN+U can choose the wrong magnetic order, or give one to a crystal that really has none."], "structure": {"cell": {"a": 6.914, "b": 6.946, "c": 10.985, "alpha": 83.5, "beta": 81.46, "gamma": 81.69}, "sites": [["Ag", "2i", 0.0916, 0.352, 0.2831], ["Fe", "2i", 0.2717, 0.2702, 0.6063], ["Fe", "2i", 0.3233, 0.6832, 0.9939], ["Mo", "2i", 0.2063, 0.2197, 0.9523], ["Mo", "2i", 0.2166, 0.7856, 0.3166], ["Mo", "2i", 0.3979, 0.7386, 0.6455], ["O", "2i", 0.0066, 0.717, 0.4193], ["O", "2i", 0.0313, 0.7073, 0.9709], ["O", "2i", 0.1726, 0.0301, 0.2644], ["O", "2i", 0.2026, 0.2367, 0.79], ["O", "2i", 0.2394, 0.5622, 0.6266], ["O", "2i", 0.2503, 0.6413, 0.1901], ["O", "2i", 0.2873, 0.9793, 1.0011], ["O", "2i", 0.2986, 0.9802, 0.5988], ["O", "2i", 0.3493, 0.3197, 0.4217], ["O", "2i", 0.3759, 0.3725, 0.987], ["O", "2i", 0.4045, 0.7267, 0.8026], ["O", "2i", 0.4358, 0.7459, 0.3911]], "relaxed_in": "r²SCAN+U (U = 2.5 eV on Fe and 2.7 eV on Mo)", "starting_structure": "a calculated one from the Materials Project"}, "values": {"band_gap_eV": 1.19, "gap_type": "direct", "least_direct_gap_eV": 1.19, "sizes_of_the_largest_moments_within_atomic_spheres_μB": {"Fe": 4.05}}, "measured": ["Measured: ordered moment 4.62 μB (triclinic, alpha-NaFe2(MoO4)3 type, for Fe, 5 K, neutron powder diffraction)."], "ground_state": {"method": "r²SCAN+U", "program": "dft", "energy_above_hull_meV_per_atom": 19, "band_gap_eV": 0.76, "magnetic_order": "antiferromagnetic"}, "run_times": {"this_property": ["HSE06 single point with band energies (72 atoms, 6 k-points, bands at 2 k-points, spin-polarised): 7.8 min on 32 vCPUs (Intel Xeon).", "PBEsol+U single point, 2 runs (72 atoms, 4 k-points, spin-polarised): 76 to 84 s each on 4 vCPUs.", "PBEsol+U search for the lowest filling of the orbitals (72 atoms, 4 k-points, spin-polarised, light settings): 57 s on one H100 GPU.", "HSE06 single point with band energies (72 atoms, 6 k-points, bands at 2 k-points, spin-polarised): 93 min on 32 vCPUs (AMD EPYC).", "Together these used 54 vCPU-hours and 57 s of an H100."]}}